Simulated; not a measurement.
{"formula": "Sr3Zn4Ge4", "space_group": "Immm", "property": "orbital make-up of the electronic states", "method": {"name": "r²SCAN, with Löwdin's projections of the states", "program": "our DFT code", "known_error": "In our tests on 61 crystals, our DFT code and VASP agreed within 0.05 eV on a centre and 1 point on a share nine times in ten, but another choice of orbitals often changes a share by 10 to 60% of itself, and typically moves a centre by 0.1 eV, or by 0.3 for an early metal's d and 0.7 for a metal's p."}, "notes": ["Our DFT code projects the states on free atoms' orbitals, made orthogonal by Löwdin's method, and our own script averages over energy, so counts and shares are approximate.", "A shell's centre is the mean energy of the middle 80% of its filled states, over all its element's atoms, and its marks are the means around their 10% and 90% points. Its count includes its share of the bonds, so a formally empty shell has one too.", "In our tests against measurement (in arXiv:1505.05245 and arXiv:2007.11150), r²SCAN put the d states of Zn and Cd 1.6 to 3.2 eV too high.", "Energies are from the Fermi level, and states are counted down to −17 eV. A shell may have gaps between its marks, so its centre is a mean and needn't be a level. Weight in a distant band can pull a mark far out, and the centre too.", "Densities of states are of both spins, and are converged to about 5%, except beside narrow peaks and in dips. Those at the Fermi level are averaged over about 0.1 eV, so beside a steep edge they take in its tail.", "The rest of the states lies in shells that aren't named, such as most elements' outer s, or in no orbital, as between the atoms. Most metals' empty p shells aren't projected on, so their neighbours' counts and shares take in part of that weight.", "The empty d shell of Sr is projected on for the shares, and not for the counts.", "The d shell of Sr is wide enough to take in part of the neighbours' states, so its weight at the Fermi level can be too high."], "caution": "The crystal's structure or ground state is in some doubt; see the notes after the results.", "structure": {"cell": {"a": 4.68, "b": 6.855, "c": 14.71}, "sites": [["Sr", "2a", 0, 0, 0], ["Sr", "4j", 0.5, 0, 0.3715], ["Zn", "8l", 0, 0.3105, 0.336], ["Ge", "4h", 0, 0.1838, 0.5], ["Ge", "4i", 0, 0, 0.22]], "relaxed_in": "r²SCAN", "starting_structure": "a calculated one from the Alexandria database"}, "values": {"filled_shells": {"Zn 3d": {"electrons_per_atom": 10.0, "centre_eV": -7.84, "lower_mark_eV": -8.2, "upper_mark_eV": -7.5}, "Ge 4s": {"electrons_per_atom": 1.7, "centre_eV": -8.62, "lower_mark_eV": -10.2, "upper_mark_eV": -4.3}, "Ge 4p": {"electrons_per_atom": 3.9, "centre_eV": -2.53, "lower_mark_eV": -5.8, "upper_mark_eV": -0.8}}, "states_at_the_fermi_level_per_eV_per_atom": 0.19, "mean_states_per_eV_per_atom_in_ranges_from_the_fermi_level": {"−1.5 to 0 eV": 0.3, "−0.3 to 0 eV": 0.17, "0 to 0.3 eV": 0.14, "0 to 1.5 eV": 0.31}, "shares_at_the_fermi_level_percent": {"Ge 4p": 42, "Sr 4d": 28, "Ge 4s": 4, "Zn 3d": 1, "the rest": 24}, "states_at_the_fermi_level_per_eV_per_atom_of_its_element": {"Sr 4d": 0.19, "Zn 3d": 0.006, "Ge 4s": 0.023, "Ge 4p": 0.22}}, "ground_state": {"method": "r²SCAN", "program": "our DFT code", "energy_above_hull_meV_per_atom": 64, "magnetic_order": "none"}, "notes_on_the_results": {"notes": ["Within 1.5 eV of the Fermi level the density of states, per eV and atom and averaged over about 0.1 eV, is highest (0.55) at the lower end of that range. Within 1.5 eV of the Fermi level it is lowest (0.12) at +0.10 eV.", "The remaining notes are on the crystal's structure and ground state.", "Another structure of this formula, one from Alexandria in space group Immm too but with its atoms arranged differently, lies 59 meV per atom below the crystal."]}, "run_times": {"this_property": ["Our DFT code, r²SCAN single point with density of states, 2 runs (11 atoms, 8×8×8 k-mesh, 15×15×15 k-mesh for the density of states): 40 to 77 s each on 16 vCPUs.", "Of these, the runs added for the analysis of the shells (methods run: r²SCAN) used 11 vCPU-minutes.", "Of these, the runs added for the analysis of the Fermi level (methods run: r²SCAN) used 21 vCPU-minutes.", "A calculation may also rest on runs that weren't added for it."]}}